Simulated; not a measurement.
{"formula": "Tb3CuSnS7", "space_group": "P6_3", "property": "point defect", "of": {"defect": "Mg on Tb's site"}, "method": {"name": "HSE06 supercell at one k-point, with the atoms held where r²SCAN left them after a search in PBEsol, and corrected for its size", "program": "VASP 6.6.1, with our DFT code for the band gap and the permittivities, and pydefect 0.10.1 for the correction", "known_error": "Only two deep acceptors' levels were checked, which were 0.06 and 0.13 eV deeper than measured; it binds localised holes less deeply than our study in r²SCAN, by up to 2 eV in the widest gaps."}, "notes": ["Charges from +1 to −1 were calculated, in a supercell of 48 atoms whose images lie 9.8 Å apart. There, at one mean-value k-point, away from Γ, VASP relaxed ten defect structures with PBEsol, and then, with r²SCAN, the best at each charge that the defect held. A relaxation stops, often at its first step in the second functional, once it is predicted to gain under 4 meV more in the first or 8 meV in the second, and that gain is counted. One that runs out of steps may have up to 50 meV left. The size correction (after Kumagai and Oba) uses a static permittivity of 14.5 to 15.6 by axis.", "This Mg has no valence electron left to give once the defect's charge is −1, so at +1 the further holes are on the host's atoms. Only the nearest neighbours are listed, so longer bonds may be left out.", "The remaining notes are on the crystal's structure and ground state.", "Tb is calculated as trivalent, with its 4f electrons held in the core, so their moment and levels are left out. Its PAW file is pslibrary's, regenerated with an added f projector that was set by agreement with VASP.", "r²SCAN puts Cu's and Ag's filled d levels too high, so such a compound's gap is typically 0.6 to 1.1 eV too narrow, and can close.", "The ground state's values with spin–orbit coupling are our DFT code's without it, plus the changes that VASP finds in r²SCAN, since our DFT code can't add it with our PAW files that hold 4f electrons in the core."], "caution": "Some of these results are doubtful; see the notes after them.", "structure": {"cell": {"a": 9.756, "c": 6.251}, "sites": [["Tb", "6c", 0.1522, 0.3601, 0], ["Cu", "2a", 0, 0, 0.1122], ["Sn", "2b", "1/3", "2/3", 0.4342], ["S", "2b", "1/3", "2/3", 0.815], ["S", "6c", 0.0829, 0.5615, 0.2555], ["S", "6c", 0.1152, 0.2604, 0.5802]], "relaxed_in": "r²SCAN", "starting_structure": "a calculated one from the Materials Project"}, "values": {"host_band_gap_eV": 2.56, "stable_charges": [1, 0, -1], "further_charges_may_be_stable": true, "transition_levels": [{"charges": "+1/0", "above_valence_band_eV": 0.18, "below_conduction_band_eV": 2.39}, {"charges": "0/-1", "above_valence_band_eV": 0.64, "below_conduction_band_eV": 1.92}]}, "ground_state": {"method": "r²SCAN", "program": "our DFT code", "energy_above_hull_meV_per_atom": 1, "magnetic_order_without_4f_moments": "none"}, "notes_on_the_results": {"notes": ["VASP then ran HSE06 on four of the defect's structures and on the perfect cell, with the atoms held. Those are the states that were stable in r²SCAN or might become so, and the hybrid hasn't tested any other charge. The valence-band top is the perfect cell's highest level, moved by r²SCAN's step from its k-point to the true top, and the gap of 2.6 eV is HSE06's by our DFT code. These values leave out spin–orbit coupling, which hardly changes the ground state's gap. The 4f electrons of Tb are held in the core, so any band edge, level or trapping that they would bring is left out.", "As the Fermi level rises through the gap, the defect's charge goes from +1 to 0, then −1. (+1/0) lies 0.18 eV above the valence-band top and 2.39 eV below the conduction-band bottom. (0/−1) lies 0.64 eV above the valence-band top and 1.92 eV below the conduction-band bottom.", "Counting from the valence-band top, the study from r²SCAN's energies, in the same gap, has (0/−1) at 0.66 eV. That study's energy at a charge of 0 isn't plain r²SCAN's, whose self-interaction tends to spread a carrier. The trapped hole's energy is taken from its orbital, as calculated in the same structure without that carrier.", "At a charge of −1, it has 7 S at 2.64 to 3.19 Å and 1 Cu at 3.12 Å, where Tb had 7 S at 2.73 to 3.15 Å and 1 Cu at 3.13 Å. At a charge of 0, with one unpaired electron and 53% of the atoms' spin on one Cu, it has 5 S at 2.51 to 2.62 Å, where Tb had 7 S at 2.73 to 3.15 Å and 1 Cu at 3.13 Å (of which 1 Cu is now 3.36 Å away and 2 S are now 3.76 Å away), and lies 0.8 Å off the site. At a charge of +1, it has 5 S at 2.52 to 2.62 Å and 1 Cu at 3.27 Å, where Tb had 7 S at 2.73 to 3.15 Å and 1 Cu at 3.13 Å (of which 3 S are now 3.63 to 4.07 Å away), and lies 1.4 Å off the site, and one S atom has moved 1.3 Å off its site, and two S have formed a bond of 2.12 Å.", "With self-interaction taken out, the study in r²SCAN traps a hole 0.66 eV from the valence-band top, at a charge of 0. Methods can differ by half an eV or more on such a carrier, even on one structure.", "No starting structure put a second hole into the first one's distortion, so a state with two may lie lower than any here, which would deepen its level or add one.", "HSE06 often makes so wide a gap too narrow, by a few tenths of an eV or, in the widest, by over 2 eV, so levels may lie further from one edge or both than is given, and one just inside the true gap may be missed."]}, "run_times": {"this_property": ["Our DFT code, r²SCAN single point (24 atoms, 36 k-points): 23 s on 4 vCPUs (AMD EPYC).", "Our DFT code, HSE06 single point with band energies (24 atoms, 36 k-points, bands at 1 k-point): 4.8 min on 16 vCPUs (AMD EPYC).", "Our DFT code, r²SCAN single point with band energies (24 atoms, 45 k-points, bands at 4 k-points): 35 s on 4 vCPUs (AMD EPYC).", "Our DFT code, r²SCAN DFPT Γ-point phonons, permittivity and Born charges with their ground state (24 atoms, 45 k-points, 288-point k-mesh for the field's response in a reduced basis): 32 min on 16 vCPUs (AMD EPYC).", "pydefect, finite-size charge corrections, 21 runs: 2 to 3 s each on 4 vCPUs (Intel Xeon), summing to 47 s.", "Its runs, timed or not, include those on the perfect crystal, and the semilocal search for the defect's structures."]}}